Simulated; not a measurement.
{"material": "β-Al₀.₅Ga₁.₅O₃/β-Al₀.₅In₀.₅GaO₃ on β-Ga₂O₃(010)", "family": "junctions of β-Ga₂O₃'s alloys", "design": {"substrate": "beta-Ga2O3", "face": "010", "first": "beta-Al0.5Ga1.5O3", "second": "beta-Al0.5In0.5GaO3"}, "junction": "β-Al₀.₅Ga₁.₅O₃/β-Al₀.₅In₀.₅GaO₃ on β-Ga₂O₃(010)", "structure": "β-gallia", "substrate": "β-Ga₂O₃", "face": "(010)", "method": {"program": "dft", "version": "0.2.0 for most permittivities and relaxations of superlattices", "settings": "PAW at 520 eV. Each layer is relaxed in r²SCAN as a strained bulk crystal. Its band edges are those of a dielectric-dependent hybrid, which is PBE0 with its share of exact exchange set once to the inverse of the layer's electronic permittivity in r²SCAN. r²SCAN adds the shifts from a finer k-mesh and from spin–orbit coupling. The potentials at the atoms of an r²SCAN superlattice line up the two layers, whose middles are held while the interfaces relax, and the barriers are the mean of its two interfaces'."}, "check_against_measurements": {"summary": "The barrier for electrons was compared with 10 measured junctions of β-(Al,Ga)₂O₃ on β-Ga₂O₃ (Bhuiyan et al., 2020, 2021 and 2023; Wakabayashi et al., 2018), each a valence offset from photoemission plus measured gaps, with up to 52% Al, which was rounded to eighths. Its mean error was 0.07 eV in a value and 0.12 eV in a change between two junctions, but nine of the ten come from one laboratory and are uncertain by 0.15 to 0.2 eV, and four are on (100), which isn't offered here since its calculated value depends by up to 0.2 eV on where the alloy's cell is cut. The barrier for holes, on which the type of alignment rests, failed its check, and the face's effect, alloys with In or more Al, other substrates and the gaps are unchecked.", "properties": {"barrier for electrons": {"bar": "met", "least_change_taken_as_resolved": "0.2 eV"}}, "failed": {"barrier for holes": "an error in a change of 0.133 eV, against a bar of 0.06 and 0.125 for predicting no change"}}, "warnings": "An alloy is one small ordered cell, the interfaces are undoped, and the atoms don't vibrate. Whether a layer could be grown, or would relax its strain, separate or take another structure, is untested.", "definitions": "The barrier for electrons is the second layer's conduction edge less the first's, and that for holes is the first's valence edge less the second's. Of the four methods, the last is the result, and the only one that the check against measurements speaks of. The substrate only sets the lattice in the plane. Strain is positive under tension, against a lattice that in an alloy is interpolated linearly between calculated ones.", "barriers_from_the_first_layer_into_the_second_eV": {"r²SCAN": {"electrons": -0.532, "holes": -0.105}, "HSE06": {"electrons": -0.566, "holes": -0.125}, "dielectric-dependent hybrid": {"electrons": -0.591, "holes": -0.159}, "that hybrid with spin–orbit coupling": {"electrons": -0.591, "holes": -0.158}}, "calculated_alignment": "straddling (type I)", "layers": [{"material": "β-Al₀.₅Ga₁.₅O₃", "is_an_ordered_model_of_an_alloy": true, "strains_along_the_cell_vectors_in_the_plane_percent": [0.83, 0.92], "principal_strains_in_the_plane_percent": [0.82, 0.96], "strain_along_the_growth_percent": -0.83, "mean_bonds_A": {"Al–O": 1.945, "Ga–O": 1.995, "Ga–O in tetrahedra": 1.848}, "electronic_permittivity_r2scan": 3.57, "share_of_exact_exchange": 0.28, "orbitals_of_the_edges_r2scan": {"valence": {"O 2p": 0.983, "Ga 4p": 0.006, "Ga 3d": 0.006}, "conduction": {"O 2s": 0.303, "O 2p": 0.046, "Al 3s": 0.075, "Ga 4s": 0.559, "Ga 4p": 0.016}}, "gap_eV": {"r²SCAN": 3.278, "HSE06": 4.406, "dielectric-dependent hybrid": 5.439, "that hybrid with spin–orbit coupling": 5.44}, "structure_before_relaxing_A": {"symbols": ["O", "O", "O", "O", "O", "O", "O", "O", "O", "O", "O", "O", "Al", "Al", "Ga", "Ga", "Ga", "Ga", "Ga", "Ga"], "cell": [[5.809, 0.0, 0.0], [-2.925066, 11.899769, 0.0], [0.0, 0.0, 2.991042]], "positions": [[0.156354, 1.963462, 0.0], [2.764431, 2.05866, 0.0], [0.04208, 5.902285, 0.0], [2.841854, 5.997484, 0.0], [0.119503, 9.841109, 0.0], [2.72758, 9.936307, 0.0], [4.304387, 0.047599, 1.495521], [1.582036, 3.891225, 1.495521], [4.190113, 3.986423, 1.495521], [-1.306179, 7.913346, 1.495521], [1.301898, 8.008545, 1.495521], [-1.420453, 11.85217, 1.495521], [2.990452, 4.045922, 0.0], [-0.106518, 7.853848, 0.0], [1.356015, 1.903963, 1.495521], [1.527919, 9.995806, 1.495521], [4.354899, 1.070979, 0.0], [-1.470965, 10.82879, 0.0], [-0.008432, 4.878905, 1.495521], [2.892366, 7.020864, 1.495521]]}, "structure_after_relaxing_A": {"symbols": ["O", "O", "O", "O", "O", "O", "O", "O", "O", "O", "O", "O", "Al", "Al", "Ga", "Ga", "Ga", "Ga", "Ga", "Ga"], "cell": [[5.809, 0.0, 0.0], [-2.925066, 11.899769, 0.0], [0.0, 0.0, 2.982012]], "positions": [[0.155898, 1.981749, 0.0], [2.794061, 2.137197, 0.0], [0.035914, 5.950538, 0.0], [2.84802, 5.949231, 0.0], [0.089873, 9.762572, 0.0], [2.728036, 9.91802, 0.0], [4.297626, 0.031885, 1.491006], [1.61184, 3.928555, 1.491006], [4.146273, 4.044425, 1.491006], [-1.262339, 7.855344, 1.491006], [1.272094, 7.971214, 1.491006], [-1.413692, 11.867884, 1.491006], [2.977465, 4.0897, 0.0], [-0.093531, 7.810069, 0.0], [1.386395, 1.920402, 1.491006], [1.497539, 9.979367, 1.491006], [4.353545, 1.100213, 0.0], [-1.469611, 10.799557, 0.0], [-0.017654, 4.879998, 1.491006], [2.901588, 7.019771, 1.491006]]}}, {"material": "β-Al₀.₅In₀.₅GaO₃", "is_an_ordered_model_of_an_alloy": true, "strains_along_the_cell_vectors_in_the_plane_percent": [-0.99, -2.02], "principal_strains_in_the_plane_percent": [-2.65, -0.72], "strain_along_the_growth_percent": 1.16, "mean_bonds_A": {"In–O": 2.128, "Al–O": 1.963, "Ga–O in tetrahedra": 1.84}, "electronic_permittivity_r2scan": 3.62, "share_of_exact_exchange": 0.276, "orbitals_of_the_edges_r2scan": {"valence": {"O 2p": 0.985, "Ga 3d": 0.01}, "conduction": {"O 2s": 0.281, "O 2p": 0.092, "In 5s": 0.213, "In 5p": 0.013, "Al 3s": 0.073, "Ga 4s": 0.316, "Ga 4p": 0.01}}, "gap_eV": {"r²SCAN": 2.641, "HSE06": 3.714, "dielectric-dependent hybrid": 4.69, "that hybrid with spin–orbit coupling": 4.691}, "structure_before_relaxing_A": {"symbols": ["O", "O", "O", "O", "O", "O", "O", "O", "O", "O", "O", "O", "In", "In", "Al", "Al", "Ga", "Ga", "Ga", "Ga"], "cell": [[5.809, 0.0, 0.0], [-2.925066, 11.899769, 0.0], [0.0, 0.0, 3.131851]], "positions": [[0.156354, 1.963462, 0.0], [2.764431, 2.05866, 0.0], [0.04208, 5.902285, 0.0], [2.841854, 5.997484, 0.0], [0.119503, 9.841109, 0.0], [2.72758, 9.936307, 0.0], [4.304387, 0.047599, 1.565926], [1.582036, 3.891225, 1.565926], [4.190113, 3.986423, 1.565926], [-1.306179, 7.913346, 1.565926], [1.301898, 8.008545, 1.565926], [-1.420453, 11.85217, 1.565926], [2.990452, 4.045922, 0.0], [-0.106518, 7.853848, 0.0], [1.356015, 1.903963, 1.565926], [1.527919, 9.995806, 1.565926], [4.354899, 1.070979, 0.0], [-1.470965, 10.82879, 0.0], [-0.008432, 4.878905, 1.565926], [2.892366, 7.020864, 1.565926]]}, "structure_after_relaxing_A": {"symbols": ["O", "O", "O", "O", "O", "O", "O", "O", "O", "O", "O", "O", "In", "In", "Al", "Al", "Ga", "Ga", "Ga", "Ga"], "cell": [[5.809, 0.0, 0.0], [-2.925066, 11.899769, 0.0], [0.0, 0.0, 3.135835]], "positions": [[0.190585, 1.823605, 0.0], [2.680949, 1.862334, 0.0], [0.062675, 5.76862, 0.0], [2.821259, 6.131149, 0.0], [0.202985, 10.037435, 0.0], [2.693349, 10.076164, 0.0], [4.340293, 0.046621, 1.567917], [1.477548, 3.692052, 1.567917], [4.28986, 3.853941, 1.567917], [-1.405926, 8.045828, 1.567917], [1.406386, 8.207717, 1.567917], [-1.456359, 11.853148, 1.567917], [2.943227, 3.998786, 0.0], [-0.059293, 7.900984, 0.0], [1.302342, 1.763107, 1.567917], [1.581592, 10.136662, 1.567917], [4.345082, 1.014422, 0.0], [-1.461148, 10.885347, 0.0], [0.007093, 4.787312, 1.567917], [2.876841, 7.112457, 1.567917]]}}], "superlattice": {"thicknesses_A": {"β-Al₀.₅Ga₁.₅O₃": 10.4, "β-Al₀.₅In₀.₅GaO₃": 11.0}, "atoms_held": [2, 5, 9, 12, 16, 19, 22, 25, 29, 32, 36, 39, 44, 47, 50, 53, 58, 61, 64, 67, 71, 74, 78, 81, 85, 88, 93, 96, 100, 103, 107, 110, 113, 116, 121, 124, 127, 130, 135, 138], "structure_before_relaxing_A": {"symbols": ["O", "O", "O", "O", "O", "O", "O", "O", "O", "O", "O", "O", "O", "O", "O", "O", "O", "O", "O", "O", "O", "O", "O", "O", "O", "O", "O", "O", "O", "O", "O", "O", "O", "O", "O", "O", "O", "O", "O", "O", "O", "O", "Al", "Al", "Al", "Al", "Al", "Al", "Al", "Ga", "Ga", "Ga", "Ga", "Ga", "Ga", "Ga", "Ga", "Ga", "Ga", "Ga", "Ga", "Ga", "Ga", "Ga", "Ga", "Ga", "Ga", "Ga", "Ga", "Ga", "O", "O", "O", "O", "O", "O", "O", "O", "O", "O", "O", "O", "O", "O", "O", "O", "O", "O", "O", "O", "O", "O", "O", "O", "O", "O", "O", "O", "O", "O", "O", "O", "O", "O", "O", "O", "O", "O", "O", "O", "O", "O", "In", "In", "In", "In", "In", "In", "In", "Al", "Al", "Al", "Al", "Al", "Al", "Al", "Ga", "Ga", "Ga", "Ga", "Ga", "Ga", "Ga", "Ga", "Ga", "Ga", "Ga", "Ga", "Ga", "Ga"], "cell": [[5.809, 0.0, 0.0], [-2.925066, 11.899769, 0.0], [0.0, 0.0, 21.412464]], "positions": [[0.155898, 1.981749, 0.0], [0.155898, 1.981749, 2.982012], [0.155898, 1.981749, 5.964024], [0.155898, 1.981749, 8.946036], [2.794061, 2.137197, 2.982012], [2.794061, 2.137197, 5.964024], [2.794061, 2.137197, 8.946036], [0.035914, 5.950538, 0.0], [0.035914, 5.950538, 2.982012], [0.035914, 5.950538, 5.964024], [0.035914, 5.950538, 8.946036], [2.84802, 5.949231, 2.982012], [2.84802, 5.949231, 5.964024], [2.84802, 5.949231, 8.946036], [0.089873, 9.762572, 0.0], [0.089873, 9.762572, 2.982012], [0.089873, 9.762572, 5.964024], [0.089873, 9.762572, 8.946036], [2.728036, 9.91802, 2.982012], [2.728036, 9.91802, 5.964024], [2.728036, 9.91802, 8.946036], [4.297626, 0.031885, 1.491006], [4.297626, 0.031885, 4.473018], [4.297626, 0.031885, 7.45503], [1.61184, 3.928555, 1.491006], [1.61184, 3.928555, 4.473018], [1.61184, 3.928555, 7.45503], [1.61184, 3.928555, 10.437042], [4.146273, 4.044425, 1.491006], [4.146273, 4.044425, 4.473018], [4.146273, 4.044425, 7.45503], [-1.262339, 7.855344, 1.491006], [-1.262339, 7.855344, 4.473018], [-1.262339, 7.855344, 7.45503], [-1.262339, 7.855344, 10.437042], [1.272094, 7.971214, 1.491006], [1.272094, 7.971214, 4.473018], [1.272094, 7.971214, 7.45503], [-1.413692, 11.867884, 1.491006], [-1.413692, 11.867884, 4.473018], [-1.413692, 11.867884, 7.45503], [-1.413692, 11.867884, 10.437042], [2.977465, 4.0897, 0.0], [2.977465, 4.0897, 2.982012], [2.977465, 4.0897, 5.964024], [2.977465, 4.0897, 8.946036], [-0.093531, 7.810069, 2.982012], [-0.093531, 7.810069, 5.964024], [-0.093531, 7.810069, 8.946036], [1.386395, 1.920402, 1.491006], [1.386395, 1.920402, 4.473018], [1.386395, 1.920402, 7.45503], [1.497539, 9.979367, 1.491006], [1.497539, 9.979367, 4.473018], [1.497539, 9.979367, 7.45503], [1.497539, 9.979367, 10.437042], [4.353545, 1.100213, 0.0], [4.353545, 1.100213, 2.982012], [4.353545, 1.100213, 5.964024], [4.353545, 1.100213, 8.946036], [-1.469611, 10.799557, 2.982012], [-1.469611, 10.799557, 5.964024], [-1.469611, 10.799557, 8.946036], [-0.017654, 4.879998, 1.491006], [-0.017654, 4.879998, 4.473018], [-0.017654, 4.879998, 7.45503], [2.901588, 7.019771, 1.491006], [2.901588, 7.019771, 4.473018], [2.901588, 7.019771, 7.45503], [2.901588, 7.019771, 10.437042], [0.190585, 1.823605, 12.00496], [0.190585, 1.823605, 15.140795], [0.190585, 1.823605, 18.27663], [2.680949, 1.862334, 12.00496], [2.680949, 1.862334, 15.140795], [2.680949, 1.862334, 18.27663], [2.680949, 1.862334, 0.0], [0.062675, 5.76862, 12.00496], [0.062675, 5.76862, 15.140795], [0.062675, 5.76862, 18.27663], [2.821259, 6.131149, 12.00496], [2.821259, 6.131149, 15.140795], [2.821259, 6.131149, 18.27663], [2.821259, 6.131149, 0.0], [0.202985, 10.037435, 12.00496], [0.202985, 10.037435, 15.140795], [0.202985, 10.037435, 18.27663], [2.693349, 10.076164, 12.00496], [2.693349, 10.076164, 15.140795], [2.693349, 10.076164, 18.27663], [2.693349, 10.076164, 0.0], [4.340293, 0.046621, 10.437042], [4.340293, 0.046621, 13.572877], [4.340293, 0.046621, 16.708712], [4.340293, 0.046621, 19.844547], [1.477548, 3.692052, 13.572877], [1.477548, 3.692052, 16.708712], [1.477548, 3.692052, 19.844547], [4.28986, 3.853941, 10.437042], [4.28986, 3.853941, 13.572877], [4.28986, 3.853941, 16.708712], [4.28986, 3.853941, 19.844547], [-1.405926, 8.045828, 13.572877], [-1.405926, 8.045828, 16.708712], [-1.405926, 8.045828, 19.844547], [1.406386, 8.207717, 10.437042], [1.406386, 8.207717, 13.572877], [1.406386, 8.207717, 16.708712], [1.406386, 8.207717, 19.844547], [-1.456359, 11.853148, 13.572877], [-1.456359, 11.853148, 16.708712], [-1.456359, 11.853148, 19.844547], [2.943227, 3.998786, 12.00496], [2.943227, 3.998786, 15.140795], [2.943227, 3.998786, 18.27663], [-0.059293, 7.900984, 12.00496], [-0.059293, 7.900984, 15.140795], [-0.059293, 7.900984, 18.27663], [-0.059293, 7.900984, 0.0], [1.302342, 1.763107, 10.437042], [1.302342, 1.763107, 13.572877], [1.302342, 1.763107, 16.708712], [1.302342, 1.763107, 19.844547], [1.581592, 10.136662, 13.572877], [1.581592, 10.136662, 16.708712], [1.581592, 10.136662, 19.844547], [4.345082, 1.014422, 12.00496], [4.345082, 1.014422, 15.140795], [4.345082, 1.014422, 18.27663], [-1.461148, 10.885347, 12.00496], [-1.461148, 10.885347, 15.140795], [-1.461148, 10.885347, 18.27663], [-1.461148, 10.885347, 0.0], [0.007093, 4.787312, 10.437042], [0.007093, 4.787312, 13.572877], [0.007093, 4.787312, 16.708712], [0.007093, 4.787312, 19.844547], [2.876841, 7.112457, 13.572877], [2.876841, 7.112457, 16.708712], [2.876841, 7.112457, 19.844547]]}, "structure_after_relaxing_A": {"symbols": ["O", "O", "O", "O", "O", "O", "O", "O", "O", "O", "O", "O", "O", "O", "O", "O", "O", "O", "O", "O", "O", "O", "O", "O", "O", "O", "O", "O", "O", "O", "O", "O", "O", "O", "O", "O", "O", "O", "O", "O", "O", "O", "Al", "Al", "Al", "Al", "Al", "Al", "Al", "Ga", "Ga", "Ga", "Ga", "Ga", "Ga", "Ga", "Ga", "Ga", "Ga", "Ga", "Ga", "Ga", "Ga", "Ga", "Ga", "Ga", "Ga", "Ga", "Ga", "Ga", "O", "O", "O", "O", "O", "O", "O", "O", "O", "O", "O", "O", "O", "O", "O", "O", "O", "O", "O", "O", "O", "O", "O", "O", "O", "O", "O", "O", "O", "O", "O", "O", "O", "O", "O", "O", "O", "O", "O", "O", "O", "O", "In", "In", "In", "In", "In", "In", "In", "Al", "Al", "Al", "Al", "Al", "Al", "Al", "Ga", "Ga", "Ga", "Ga", "Ga", "Ga", "Ga", "Ga", "Ga", "Ga", "Ga", "Ga", "Ga", "Ga"], "cell": [[5.809, 0.0, 0.0], [-2.925066, 11.899769, 0.0], [0.0, 0.0, 21.412464]], "positions": [[0.19427, 1.89704, -0.130278], [0.162009, 1.985913, 2.955143], [0.155898, 1.981749, 5.964024], [0.202387, 1.90527, 9.029123], [2.788917, 2.122015, 2.982875], [2.794061, 2.137197, 5.964024], [2.772723, 2.087658, 8.981288], [0.053112, 5.776542, -0.053949], [0.033076, 5.933361, 2.956665], [0.035914, 5.950538, 5.964024], [0.055595, 5.973211, 8.956323], [2.817109, 5.901514, 3.003508], [2.84802, 5.949231, 5.964024], [2.824695, 5.910362, 8.953671], [0.176549, 9.985455, -0.10982], [0.100768, 9.781045, 2.973561], [0.089873, 9.762572, 5.964024], [0.10072, 9.801222, 8.937401], [2.722115, 9.979218, 2.971281], [2.728036, 9.91802, 5.964024], [2.729423, 9.978279, 8.975362], [4.320342, 0.078528, 1.454022], [4.297626, 0.031885, 4.473018], [4.308297, 0.055326, 7.469739], [1.604609, 3.879388, 1.469525], [1.61184, 3.928555, 4.473018], [1.603603, 3.913364, 7.452284], [1.547771, 3.795498, 10.341056], [4.115479, 4.007709, 1.504788], [4.146273, 4.044425, 4.473018], [4.151189, 4.034939, 7.427948], [-1.377592, 7.887385, 1.680076], [-1.262339, 7.855344, 4.473018], [-1.26823, 7.847394, 7.424368], [-1.334508, 7.926892, 10.251482], [1.335447, 8.021207, 1.603964], [1.272094, 7.971214, 4.473018], [1.277835, 7.978924, 7.446232], [-1.414227, 11.8602, 1.463732], [-1.413692, 11.867884, 4.473018], [-1.409068, 11.859683, 7.458134], [-1.427634, 11.885632, 10.48369], [2.943841, 4.008805, 0.029105], [2.966636, 4.049258, 3.004007], [2.977465, 4.0897, 5.964024], [2.957586, 4.029196, 8.881475], [-0.085874, 7.826174, 3.032503], [-0.093531, 7.810069, 5.964024], [-0.078509, 7.859016, 8.875153], [1.369445, 1.876858, 1.431956], [1.386395, 1.920402, 4.473018], [1.374481, 1.888881, 7.481014], [1.55884, 10.052838, 1.440298], [1.497539, 9.979367, 4.473018], [1.506775, 10.015032, 7.473542], [1.558118, 10.058384, 10.512638], [4.355258, 1.086, -0.089207], [4.357757, 1.100007, 2.973584], [4.353545, 1.100213, 5.964024], [4.362651, 1.106535, 8.983014], [-1.453373, 10.807647, 2.970066], [-1.469611, 10.799557, 5.964024], [-1.454164, 10.827825, 8.980807], [-0.03613, 4.803287, 1.498831], [-0.017654, 4.879998, 4.473018], [-0.019951, 4.88857, 7.460866], [2.867477, 6.953231, 1.512609], [2.901588, 7.019771, 4.473018], [2.898616, 7.006879, 7.462236], [2.887826, 7.053298, 10.392509], [0.201995, 1.877671, 12.027772], [0.190585, 1.823605, 15.140795], [0.18805, 1.878753, 18.269102], [2.699839, 1.91242, 11.998521], [2.680949, 1.862334, 15.140795], [2.692803, 1.886921, 18.275613], [2.764484, 2.066903, -0.074053], [0.040592, 5.72325, 12.014006], [0.062675, 5.76862, 15.140795], [-0.000531, 5.7098, 18.301094], [2.84517, 6.168924, 12.016901], [2.821259, 6.131149, 15.140795], [2.776835, 6.114432, 18.245887], [2.828901, 5.935566, -0.050442], [0.178496, 9.988486, 12.056957], [0.202985, 10.037435, 15.140795], [0.200601, 10.011085, 18.274006], [2.730136, 10.017967, 12.084136], [2.693349, 10.076164, 15.140795], [2.697035, 10.078601, 18.25455], [2.726579, 10.013948, -0.127214], [4.314806, 0.059167, 10.48687], [4.340822, 0.038919, 13.574302], [4.340293, 0.046621, 16.708712], [4.336441, 0.03542, 19.814272], [1.502456, 3.705243, 13.560031], [1.477548, 3.692052, 16.708712], [1.54893, 3.757044, 19.943634], [4.215572, 3.970845, 10.252514], [4.284383, 3.836143, 13.554621], [4.28986, 3.853941, 16.708712], [4.166759, 3.929391, 20.038505], [-1.395403, 8.041238, 13.558302], [-1.405926, 8.045828, 16.708712], [-1.452483, 7.986409, 19.841022], [1.325279, 8.052432, 10.327907], [1.381431, 8.192367, 13.560965], [1.406386, 8.207717, 16.708712], [1.391281, 8.151121, 19.839366], [-1.4462, 11.880658, 13.585286], [-1.456359, 11.853148, 16.708712], [-1.426236, 11.907377, 19.801864], [2.981799, 4.059254, 11.944364], [2.943227, 3.998786, 15.140795], [2.970801, 4.018455, 18.320392], [-0.101124, 7.840041, 11.944361], [-0.059293, 7.900984, 15.140795], [-0.072839, 7.847657, 18.29119], [-0.121898, 7.853998, 0.016828], [1.367629, 1.842328, 10.508162], [1.318523, 1.797565, 13.593938], [1.302342, 1.763107, 16.708712], [1.358885, 1.836155, 19.793599], [1.560812, 10.111057, 13.602021], [1.581592, 10.136662, 16.708712], [1.558056, 10.094664, 19.781654], [4.362224, 1.048104, 12.039592], [4.345082, 1.014422, 15.140795], [4.358923, 1.023863, 18.264521], [-1.456014, 10.895211, 12.040953], [-1.461148, 10.885347, 15.140795], [-1.453841, 10.875952, 18.267326], [-1.463046, 10.885158, -0.092826], [0.004697, 4.824863, 10.394512], [0.009076, 4.767422, 13.582964], [0.007093, 4.787312, 16.708712], [-0.022674, 4.720126, 19.877475], [2.871344, 7.130665, 13.584055], [2.876841, 7.112457, 16.708712], [2.842289, 7.014889, 19.858877]]}}, "run_times": ["r²SCAN relaxation of a strained layer in the DFT code, 2 runs (20 atoms): 29 to 44 s each on 16 vCPUs (AMD EPYC).", "r²SCAN bands and permittivity of a strained layer in the DFT code, 2 runs (20 atoms): 293 to 294 s each on 16 vCPUs (AMD EPYC).", "r²SCAN, HSE06, dielectric-dependent hybrid and spin–orbit levels of a strained layer in the DFT code, 2 runs (20 atoms): 62 to 68 s each on 16 vCPUs (AMD EPYC).", "r²SCAN relaxation of the superlattice (140 atoms): 132 s on 16 vCPUs (AMD EPYC)."]}